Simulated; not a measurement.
{"formula": "Sb2Te3", "space_group": "R-3m", "property": "the optical frequencies, with the atoms that move in each", "method": {"name": "lattice dynamics at Γ, starting from the crystal as relaxed in HSE06", "program": "our DFT code", "run_in": "HSE06", "as_run": ["Our DFT code calculated the vibrations at Γ by perturbation theory in HSE06, for the relaxed crystal. The force constants come from a coarser k-mesh than usual, and are corrected by the change that r²SCAN shows between the two."], "in_general": "The harmonic frequencies at the zone centre of the primitive cell are calculated in the ground state's own method and magnetic order, for a metal or an insulator. They leave out the longitudinal shift, anharmonicity and the rest of the zone, so they can't show that a crystal is stable. Against 15 or more crystals' measurements, r²SCAN's and HSE06's highest frequency was typically 2 or 3% off, more if soft. Our DFT code gives the force constants, or VASP the forces on displaced atoms, from which our own scripts take them. The scripts impose the crystal's symmetry and the acoustic sum rule, and find the modes."}, "notes": ["Our DFT code calculated the vibrations at Γ by perturbation theory in HSE06, for the relaxed crystal. The force constants come from a coarser k-mesh than usual, and are corrected by the change that r²SCAN shows between the two."], "values": {"lowest_optical_vibration_at_Γ_in_cm⁻¹": 46, "highest_vibration_at_Γ_without_the_longitudinal_shift_in_cm⁻¹": 178}, "structure": {"cell": {"a": 4.27, "c": 32.392}, "sites": [["Sb", "6c", 0, 0, 0.3944], ["Te", "3a", 0, 0, 0], ["Te", "6c", 0, 0, 0.2204]], "relaxed_in": "HSE06", "starting_structure": "a measured one from the Crystallography Open Database"}, "notes_on_the_results": {"notes": ["Optical vibrations at Γ in cm⁻¹, each with the element that has the largest share of its kinetic energy: 46 (×2, 58% Sb), 58 (×2, 60% Sb), 66 (64% Te), 106 (×2, 99% Te), 115 (×2, 58% Te), 115 (99% Te), 165 (60% Sb), 178 (64% Sb). In a polar crystal these are the transverse frequencies.", "Each element's frequency in cm⁻¹, if one of its atoms moved in every primitive cell, all in step, with the other atoms held, as a root mean square over sites and directions: Sb 97 and Te 94. The root mean square of all the frequencies at Γ, with the three acoustic ones as zero, is 95 cm⁻¹."]}, "run_times": {"this_calculation": ["Our DFT code, HSE06 DFPT Γ-point phonons with their ground state (5 atoms, 121 k-points): 21 min on 32 vCPUs (Intel Xeon).", "Our DFT code, r²SCAN DFPT Γ-point phonons with their ground state, 2 runs (5 atoms): 65 s (121 k-points) and 2.9 min (338 k-points) on 16 vCPUs (AMD EPYC).", "Together these used 12 vCPU-hours."]}}